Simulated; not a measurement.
{"formula": "Sr3PdAs2", "space_group": "Pnma", "property": "spin–orbit splittings at the band edges", "method": {"name": "r²SCAN with spin–orbit coupling", "program": "dft", "known_error": "In our tests on 11 semiconductors with no atom heavier than tellurium, r²SCAN's split-off energies were typically 5% under the measured ones (in Carrier and Wei, arXiv:cond-mat/0403409), while its gaps are usually too narrow, and its spin splittings have had only one test against measurement (Sakano et al., arXiv:1205.3005)."}, "notes": ["The bands, and so the gap, were made self-consistent with spin–orbit coupling, with no atom moved.", "The crystal has an inversion, which with time reversal keeps every level twofold, so no band's spins are split.", "Coordinates of k are in the reciprocal axes of the conventional cell."], "caution": "The crystal's structure or ground state is in some doubt; see the notes after the results.", "values": {"r²SCAN_gap_without_the_coupling_eV": 0.32, "r²SCAN_gap_with_the_coupling_eV": 0.32, "valence_top_at": "near k = (0, 0, 0.33)", "conduction_bottom_at": "near k = (0, 0, 0.12)", "valence_spin_splitting_meV": 0, "valence_spin_splitting_coefficient_α_eV_Å": 0, "conduction_spin_splitting_meV": 0, "conduction_spin_splitting_coefficient_α_eV_Å": 0}, "structure": {"cell": {"a": 12.199, "b": 4.504, "c": 12.03}, "sites": [["Sr", "4c", 0.0544, 0.25, 0.1243], ["Sr", "4c", 0.2172, 0.25, 0.8047], ["Sr", "4c", 0.3813, 0.25, 0.0528], ["Pd", "4c", 0.1267, 0.25, 0.3674], ["As", "4c", 0.3059, 0.25, 0.4922], ["As", "4c", 0.4822, 0.25, 0.8109]], "relaxed_in": "r²SCAN+rVV10", "starting_structure": "a calculated one from the Alexandria database"}, "ground_state": {"method": "r²SCAN+rVV10", "program": "dft", "energy_above_hull_meV_per_atom": 7, "magnetic_order": "none"}, "notes_on_the_results": {"notes": ["Without the coupling, neither edge is a threefold level that lies clear of the other bands, so no split-off energy is given.", "The remaining notes are on the crystal's structure and ground state.", "In r²SCAN+rVV10, a gap as narrow as this crystal's is often half the real one, or less."]}, "run_times": {"this_property": ["r²SCAN single point (24 atoms, 20 k-points): 21 s on 4 vCPUs (AMD EPYC).", "r²SCAN single point (24 atoms, 72 k-points): 14 s on 16 vCPUs (AMD EPYC).", "r²SCAN single point with band energies, 4 runs (24 atoms, 32 k-points): from 15 s (bands at 12 k-points) to 27 s (bands at 49 k-points) on 16 vCPUs, summing to 76 s.", "r²SCAN+SOC single point with band energies (24 atoms, 24 k-points, with a search for the band edges over many further k-points): 43 s on 16 vCPUs (AMD EPYC).", "Together these used 37 vCPU-minutes."]}}